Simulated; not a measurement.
{"reaction": "[Mn(HO₂)(H₂O)₅]²⁺ + e⁻ ⇌ [Mn(HO₂)(H₂O)₅]⁺", "what": "Reduction of Mn(III) with 1 × peroxide, at a net charge of +2, to Mn(II), with no proton", "ligand": {"name": "peroxide", "as_a_neutral_molecule": "H₂O₂", "SMILES_without_its_movable_protons,_and_with_its_donors_numbered": "[O-:1][O-:2]"}, "about": "An equilibrium in water at 25 °C and infinite dilution, of the sort that decides what wet etches, cleans and polishes dissolve and keep in solution. A complex here has one central atom, and is given in its lowest form found, with whatever number of bound waters that has. Ions and ligands are crossed to fill series, so many of these species would really precipitate, polymerise or react further, or form too slowly to be seen, and none of that is considered.", "series": ["Reduction of M(III) with 1 × peroxide, at a net charge of +2, to M(II), with no proton", "Reduction of Mn(III) with 1 × L, at a net charge of +2, to Mn(II), with no proton", "Reduction of Mn(III) with n × peroxide, at a net charge of +3 − n, to Mn(II), with no proton", "Reduction of Mn(III) with 1 × peroxide, at a net charge of q, to Mn(II), with no proton"], "method": {"solvent": "There are two models of the water, both inside a continuum. The fuller one gives each solute 12 explicit outer waters, beyond any that are bound to its centre. The other has no outer waters. The continuum has no hydrogen bonds, and hydrates small or highly charged ions too weakly, so without outer waters a reaction that neutralises charge is often too favourable by many powers of ten.", "structures": "The learned potential OrbMol-v2, with a cheap continuum and corrections from DFT, searched the number of bound waters, the donors, the protons' places, the shape and the conformation. The lowest forms were then relaxed in B3LYP-D4 by PySCF, in C-PCM water with SMD's radii, with def2-SVP on H to F, def2-TZVP on heavier atoms (less the main groups' f functions), and diffuse functions on N, chalcogens and halogens. They were ranked by their free energy in ωB97M-V, the main method, less 8 kJ/mol for each bound water, which is our estimate of its gain from outer waters. The lowest was given outer waters, as were any close second and any likely form with one or two more bound waters, which may last only among outer ones. The lowest of those was then taken, by that method and the potential's vibrations, or by DFT's own where those were in doubt. It's used in every method. The model with no outer waters uses the form from which that cluster was begun, which needn't be its own lowest. Except under its clusters, a species is described below as it is with no outer waters.", "outer_waters": "The learned potential searched about 250 arrangements of the outer waters on that form, and B3LYP-D4 relaxed the whole of the likeliest cluster in which the solute keeps its protons and ligands. Its vibrations are from one-sided differences of DFT's forces, less the potential's estimate of their anharmonic error. A solute X has the chemical potential of X(H₂O)₁₂, less that of (H₂O)₁₂ at a twelfth of the liquid's concentration. One minimum so stands for the liquid's many arrangements. Bound waters may come off as it relaxes, which leaves more than 12 outer ones, and those further ones are subtracted at water's own chemical potential. The solute's conformation isn't searched again among the waters, so it may keep an inner hydrogen bond that they would really open. A free ligand, or an ion with only water's ligands, usually has the mean of two or three independent searches. Any CCSD(T) value with outer waters is ωB97M-V's, plus what CCSD(T) changes in the reaction without them, in which each proton is for this counted as H₃O⁺ less H₂O. There is none if a species has another form among the waters.", "free_energies": "All methods share the terms for nuclear motion: a rigid rotor with B3LYP-D4's unscaled harmonic vibrations, from differences of its forces, with Grimme's free-rotor entropy for modes under about 100 cm⁻¹. Small imaginary wavenumbers, which waters' nearly free turns often give, count as real. The terms include the spin's multiplicity and the symmetry number, which for a complex and its clusters is that of its donors on the nearest ideal polyhedron, halved if it's chiral and its ligand isn't. A linear complex has the whole molecule's, if that is larger. Other forms, conformers and orbital degeneracy aren't counted. Solutes are at 1 mol/L, and water is the pure liquid.", "stand_ins": "So it searched again, with a closed-shell element standing in for the centre, for the forms of [Mn(HO₂)(H₂O)₅]²⁺. DFT relaxed both results with the real element, and the second was taken if it was clearly lower or a new form.", "energies": "Final energies are single points by PySCF, in the def2-TZVPD basis with density fitting, in SMD's continuum of water at 25 °C, with SMD18's radii for Br and I and at least 2 Å for each metal. Elements past Kr have def2's scalar-relativistic core potentials, and there is no other relativity, no spin–orbit coupling and no counterpoise correction. The second continuum is C-PCM, with 1.2 times the van der Waals radii (1.32 Å for H, and at least 2.4 Å for metals) and no surface tensions. The values in a vacuum are on the same structures. There most ions with two or more negative charges don't bind their last electrons, which only the basis holds in. Open shells are unrestricted. Several fillings of the centre's open shell were tried where its levels lie close.", "water": "With outer waters, a water molecule's chemical potential is the step from (H₂O)₁₂ to (H₂O)₁₃, by the means of about 16 searches of each. Without them, it's that of one molecule in the continuum, at 55.34 mol/L.", "protons": "With outer waters, the proton's chemical potential is calculated, as the step from (H₂O)₁₂ to H⁺(H₂O)₁₂. Without them it isn't calculated: its hydration free energy is −1112.5 kJ/mol, which Tissandier and colleagues derived from measurements (as given by Kelly, Cramer and Truhlar, J. Phys. Chem. B 111, 408).", "electrons": "The electron is at the standard hydrogen electrode, with H₂ gas at 1 bar calculated in the same method.", "properties": "Charges, spins and Wiberg's bond orders are of ωB97M-V's orbitals in SMD, in intrinsic atomic orbitals that are built on the free atoms' Hartree–Fock orbitals. The frontier levels are that calculation's too, where the lowest empty one is often a diffuse state, and the dipole is about the centre of mass.", "tests": "Of 464 species that were searched again with twice the starts, 13 came out over 14 kJ/mol lower with outer waters, which is 2.5 powers of ten in a constant, and 13 as much higher. The largest fall was 25 kJ/mol. Of 925 searches of outer waters on ions that had several, 1 ended over 25 kJ/mol above their middle one, or the lower of two. Such a stray is left out, but wouldn't be noticed in a complex with a ligand, which nearly always has only one. In 189 reactions with no outer waters, ωB97M-V/def2-QZVPPD was 2.9 kJ/mol from the main method on average (4.2% of their free energies' mean size). In 189 reactions with no outer waters, ωB97M-V by Psi4 was 0.9 kJ/mol from the main method on average (1.3% of their free energies' mean size).", "runs": "The runs below include those on rival forms, whose warnings needn't apply to the forms that are used."}, "doubts": ["Some of these results are doubtful; see the notes after them."], "results": [{"model": "with 12 outer waters", "equation": "[Mn(HO₂)(H₂O)₅]²⁺ + e⁻ ⇌ [Mn(HO₂)(H₂O)₅]⁺", "known_error": "Against 76 potentials that were measured, or follow from measured constants, ωB97M-V's values with 12 outer waters were 0.20 V off on average (34% of their mean size), with a mean error of +0.12. The other methods' average misses were: PBE0-D3(BJ) 0.19, r²SCAN-D4 0.31, CCSD(T) 0.08 (on 12). Between like-charged cases that differ only in the ion or the ligand, the 104 changes were off by 35% of their measured mean size, and 96% of the 83 of 0.2 V or more had the right sign. Within one oxidation state, the 46 changes were off by 14% of their measured mean size, and 100% of the 35 of 0.2 V or more had the right sign. The check of ωB97M-V, whose marks were 0.3 V, 50% and 85%, was passed. For the 13 with this case's charges, the mean error was +0.08, with a standard deviation of 0.17. For the 7 with this ion, the mean error was +0.19, with a standard deviation of 0.16. Too few have this ligand to give an error for those.", "scatter": "Independent searches of one solute's outer waters scatter by about 6 kJ/mol, which here is a standard deviation of about 0.08 in the value.", "standard potential against the hydrogen electrode, in V": {"ωB97M-V": 0.99, "PBE0-D3(BJ)": 0.87, "r²SCAN-D4": 0.32}, "agreement": "The 3 methods agree in sign, and span 0.67, or 68% of ωB97M-V's value. They share the structures and the model of the water, whose errors aren't in that spread."}, {"model": "with no outer waters", "equation": "[Mn(HO₂)(H₂O)₅]²⁺ + e⁻ ⇌ [Mn(HO₂)(H₂O)₅]⁺", "known_error": "Against 76 potentials that were measured, or follow from measured constants, ωB97M-V's values with no outer waters were 0.47 V off on average (83% of their mean size), with a mean error of +0.43. The other methods' average misses were: PBE0-D3(BJ) 0.36, r²SCAN-D4 0.27, LC-ωPBE-D3(BJ) 0.44, CCSD(T) 0.29 (on 12). Between like-charged cases that differ only in the ion or the ligand, the 104 changes were off by 29% of their measured mean size, and 99% of the 83 of 0.2 V or more had the right sign. Within one oxidation state, the 46 changes were off by 18% of their measured mean size, and 100% of the 35 of 0.2 V or more had the right sign. The check of ωB97M-V, whose marks were 0.3 V, 50% and 85%, was missed. For the 13 with this case's charges, the mean error was +0.54, with a standard deviation of 0.17. For the 7 with this ion, the mean error was +0.57, with a standard deviation of 0.27. Too few have this ligand to give an error for those.", "standard potential against the hydrogen electrode, in V": {"ωB97M-V": 1.22, "PBE0-D3(BJ)": 0.91, "r²SCAN-D4": 0.39, "LC-ωPBE-D3(BJ)": 1.02}, "agreement": "The 4 methods agree in sign, and span 0.83, or 68% of ωB97M-V's value. They share the structures and the model of the water, whose errors aren't in that spread.", "in_another_continuum": {"ωB97M-V in C-PCM": 1.45}}], "free_energy's_parts_kJ_per_mol, with H₂ as the reductant": {"ωB97M-V energy in a vacuum": 459.8, "ωB97M-V SMD solvation": 568.0, "the protons' cited hydration": -1112.5, "B3LYP-D4 nuclear motion, with spin and symmetry": -33.2, "total with no outer waters": -117.9, "ωB97M-V change to the model with outer waters": 22.7, "total with 12 outer waters": -95.2}, "species": [{"species": "[Mn(HO₂)(H₂O)₅]²⁺", "spin": "quintet", "spins_tried": ["quintet"], "ωB97M-V_⟨S²⟩": 6.217, "coordination_number": 6, "shape": "octahedral", "opposite_each_other": ["H₂O and H₂O", "H₂O and H₂O", "H₂O and O of HO₂"], "bonds_to_the_centre": [{"donor": "O of HO₂", "B3LYP-D4_lengths_Å": [1.846], "ωB97M-V_bond_orders": [0.69]}, {"donor": "H₂O", "B3LYP-D4_lengths_Å": [2.042, 2.102, 2.123, 2.146, 2.146], "ωB97M-V_bond_orders": [0.23, 0.22, 0.2, 0.19, 0.19]}], "ωB97M-V_charges_e": {"Mn": 1.67, "HO₂": -0.31, "H₂O, on average": 0.13}, "ωB97M-V_spin_on_the_centre": 4.14, "the_ligands'_movable_protons_are_on": {"O": 1}, "most_positive_proton": {"on": "O", "ωB97M-V_charge_e": 0.45, "B3LYP-D4_bond_length_Å": 0.974}, "ωB97M-V_levels_eV": {"highest filled": -10.612, "lowest empty": -1.88}, "ωB97M-V_dipole_D": 9.75, "ωB97M-V_SMD_solvation_energy_kJ_per_mol": -936.1, "B3LYP-D4_zero_point_energy_kJ_per_mol": 367.2, "symmetry_number": 4, "searched": {"relaxations by the learned potential": 264, "constitutions ranked by DFT": 20, "forms that DFT began to relax": 13}, "B3LYP-D4_harmonic_wavenumbers_cm⁻¹": "16 58 77 91 98 109 131 140 154 157 159 167 172 180 192 195 233 324 333 344 374 384 408 420 428 434 450 521 591 596 602 627 686 943 1390 1566 1570 1575 1579 1583 3658 3716 3719 3734 3736 3737 3795 3798 3811 3812 3812", "B3LYP-D4_atoms_Å": "Mn 0.000 0.000 0.000; O -0.755 0.947 1.394; O -0.226 0.609 2.640; O 0.034 1.791 -1.139; O 0.757 -0.976 -1.626; O 2.010 0.417 0.623; O -1.923 -0.453 -0.839; O -0.052 -1.796 1.091; H 0.522 1.228 2.759; H 0.223 2.609 -0.650; H 0.611 1.800 -1.921; H 0.225 -1.707 -1.988; H 1.672 -1.301 -1.561; H 2.586 0.849 -0.030; H 2.521 -0.329 0.979; H -2.301 0.232 -1.416; H -2.618 -0.667 -0.194; H 0.035 -1.684 2.055; H 0.577 -2.492 0.835", "its_clusters_with_outer_waters": [{"hydrogen_bonds_given_to_the_outer_waters": 11, "hydrogen_bonds_taken_from_them": 2, "ωB97M-V_charge_on_them_e": 0.79, "B3LYP-D4_bonds_to_the_centre_Å": {"O of HO₂": [1.85], "H₂O": [2.049, 2.105, 2.109, 2.123, 2.194]}, "ωB97M-V_chemical_potential_less_that_with_no_outer_waters_kJ_per_mol": -41.5}], "the_first_cluster's_B3LYP-D4_atoms_Å": "Mn 0.000 0.000 0.000; O -0.719 1.041 1.350; O -0.054 0.916 2.578; O -0.148 1.788 -1.263; O 0.658 -1.041 -1.638; O 2.001 0.497 0.421; O -1.958 -0.586 -0.520; O 0.094 -1.723 1.236; H 0.554 1.720 2.587; H 0.303 2.556 -0.824; H 0.352 1.651 -2.102; H -0.080 -1.484 -2.143; H 1.340 -1.753 -1.457; H 2.461 1.092 -0.222; H 2.625 -0.257 0.585; H -2.709 0.070 -0.451; H -2.041 -1.063 -1.376; H 0.790 -1.756 1.946; H 0.095 -2.613 0.806; O 3.180 2.167 -1.388; H 4.139 2.172 -1.525; H 2.774 1.819 -2.216; O 2.070 -1.910 3.066; H 2.780 -1.811 2.389; H 2.130 -1.113 3.615; O 0.201 -4.198 0.070; H -0.499 -4.433 -0.587; H 0.256 -4.946 0.684; O 1.354 3.740 -0.138; H 2.151 3.384 -0.599; H 1.262 4.662 -0.422; O -1.703 -4.685 -1.859; H -2.582 -4.927 -1.523; H -1.468 -5.393 -2.481; O 1.557 1.034 -3.269; H 1.467 0.992 -4.233; H 1.371 0.134 -2.926; O 2.334 -3.024 -1.071; H 1.643 -3.616 -0.675; H 2.740 -3.519 -1.799; O -1.515 -2.104 -2.739; H -1.767 -1.984 -3.667; H -1.632 -3.063 -2.529; O -3.906 1.215 -0.295; H -4.749 0.946 -0.690; H -3.550 1.924 -0.888; O 1.415 3.119 2.532; H 1.446 3.390 1.581; H 2.340 2.973 2.784; O 3.636 -1.615 0.841; H 3.309 -2.222 0.131; H 4.594 -1.535 0.724; O -2.582 3.026 -1.834; H -1.710 2.584 -1.708; H -2.767 2.956 -2.783"}, {"species": "[Mn(HO₂)(H₂O)₅]⁺", "spin": "sextet", "spins_tried": ["sextet"], "ωB97M-V_⟨S²⟩": 8.752, "coordination_number": 6, "shape": "octahedral", "opposite_each_other": ["H₂O and H₂O", "H₂O and H₂O", "H₂O and O of HO₂"], "bonds_to_the_centre": [{"donor": "O of HO₂", "B3LYP-D4_lengths_Å": [2.076], "ωB97M-V_bond_orders": [0.27]}, {"donor": "H₂O", "B3LYP-D4_lengths_Å": [2.229, 2.25, 2.253, 2.254, 2.258], "ωB97M-V_bond_orders": [0.14, 0.13, 0.14, 0.14, 0.14]}], "ωB97M-V_charges_e": {"Mn": 1.45, "HO₂": -0.77, "H₂O, on average": 0.07}, "ωB97M-V_spin_on_the_centre": 4.79, "the_ligands'_movable_protons_are_on": {"O": 1}, "most_positive_proton": {"on": "O", "ωB97M-V_charge_e": 0.433, "B3LYP-D4_bond_length_Å": 0.971}, "ωB97M-V_levels_eV": {"highest filled": -8.532, "lowest empty": 0.442}, "ωB97M-V_dipole_D": 11.21, "ωB97M-V_SMD_solvation_energy_kJ_per_mol": -368.1, "B3LYP-D4_zero_point_energy_kJ_per_mol": 356.3, "symmetry_number": 4, "searched": {"relaxations by the learned potential": 396, "constitutions ranked by DFT": 37, "forms that DFT began to relax": 8}, "other_forms": [{"form": "[Mn(HO₂)(H₂O)₄]⁺", "spin": "sextet", "shape": "trigonal bipyramidal", "donors": {"O of HO₂": 1, "H₂O": 4}, "the_ligands'_movable_protons_are_on": {"O": 1}, "free_energy_above_it_with_no_outer_waters_kJ_per_mol": {"ωB97M-V": 7.6, "PBE0-D3(BJ)": 3.7, "r²SCAN-D4": 7.8, "LC-ωPBE-D3(BJ)": 2.2}}, {"form": "[Mn(H₂O₂)(OH)(H₂O)₃]⁺", "spin": "sextet", "shape": "trigonal bipyramidal", "donors": {"OH of H₂O₂": 1, "H₂O": 3, "OH": 1}, "the_ligands'_movable_protons_are_on": {"O": 1, "O, bound to the centre": 1}, "free_energy_above_it_with_no_outer_waters_kJ_per_mol": {"ωB97M-V": 18.2, "PBE0-D3(BJ)": 10.5, "r²SCAN-D4": 17.1, "LC-ωPBE-D3(BJ)": 9.3}}], "B3LYP-D4_harmonic_wavenumbers_cm⁻¹": "36 48 54 61 67 72 95 99 102 109 112 115 115 167 211 214 256 259 270 274 287 304 327 331 333 365 382 457 462 473 477 490 806 895 1274 1568 1572 1574 1576 1578 3396 3742 3754 3756 3757 3757 3806 3832 3832 3833 3833", "B3LYP-D4_atoms_Å": "Mn 0.000 0.000 0.000; O -0.134 2.805 0.952; O -0.852 1.533 1.111; O 1.100 -1.512 -1.250; O 1.307 -0.753 1.675; O -1.486 -1.525 0.658; O 1.568 1.497 -0.632; O -1.302 0.323 -1.810; H 0.199 2.980 1.848; H 1.644 -1.161 -1.973; H 0.562 -2.213 -1.654; H 2.190 -1.069 1.423; H 1.458 -0.124 2.398; H -2.079 -1.893 -0.017; H -1.141 -2.290 1.146; H 1.571 1.751 -1.568; H 1.153 2.252 -0.146; H -1.723 1.196 -1.871; H -0.888 0.176 -2.675", "its_clusters_with_outer_waters": [{"hydrogen_bonds_given_to_the_outer_waters": 10, "hydrogen_bonds_taken_from_them": 6, "ωB97M-V_charge_on_them_e": 0.23, "B3LYP-D4_bonds_to_the_centre_Å": {"O of HO₂": [2.14], "H₂O": [2.204, 2.228, 2.243, 2.271, 2.273]}, "ωB97M-V_chemical_potential_less_that_with_no_outer_waters_kJ_per_mol": -25.8}], "the_first_cluster's_B3LYP-D4_atoms_Å": "Mn 0.000 0.000 0.000; O -0.406 2.959 0.374; O -0.962 1.703 0.868; O 1.082 -1.540 -1.191; O 1.349 -0.250 1.724; O -1.331 -1.478 1.036; O 1.431 1.494 -0.937; O -1.493 0.104 -1.710; H -0.274 3.496 1.201; H 0.855 -1.441 -2.142; H 0.753 -2.428 -0.912; H 2.179 -0.775 1.584; H 0.882 -0.618 2.502; H -2.271 -1.370 0.760; H -1.269 -1.363 2.016; H 1.267 1.631 -1.902; H 1.041 2.286 -0.499; H -1.586 1.068 -1.931; H -1.090 -0.310 -2.507; O -3.630 1.818 0.644; H -2.633 1.814 0.714; H -3.839 0.899 0.379; O 0.673 1.901 -3.546; H 1.125 2.530 -4.129; H -0.165 2.336 -3.265; O -0.047 -3.714 0.023; H -0.621 -3.039 0.453; H -0.650 -4.270 -0.494; O -0.622 -0.897 3.586; H -0.882 0.051 3.719; H -0.760 -1.348 4.432; O 0.187 -0.784 -3.706; H 0.050 -1.189 -4.575; H 0.439 0.156 -3.864; O 4.057 0.725 -0.535; H 3.136 1.040 -0.695; H 4.419 0.547 -1.416; O -1.532 2.799 -2.164; H -1.152 3.037 -1.290; H -2.487 3.045 -2.099; O -3.626 -0.852 -0.296; H -4.255 -1.454 -0.721; H -2.981 -0.583 -0.993; O 3.710 -1.427 1.114; H 3.907 -0.711 0.457; H 3.574 -2.226 0.583; O -4.175 3.216 -1.618; H -4.037 2.748 -0.751; H -4.427 4.122 -1.382; O -0.038 4.199 2.766; H -0.615 4.963 2.923; H -0.455 3.457 3.258; O -1.222 1.756 3.482; H -2.162 1.905 3.668; H -1.151 1.732 2.475"}], "notes_on_the_results": {"doubts": ["[Mn(HO₂)(H₂O)₅]²⁺: Its ⟨S²⟩ is 6.22 in ωB97M-V, against a pure state's 6.", "[Mn(HO₂)(H₂O)₅]²⁺: In a cluster with outer waters: Its ⟨S²⟩ is 6.19 in ωB97M-V, against a pure state's 6."]}, "run_times": ["a search by a learned potential (OrbMol-v2, with a cheap continuum), with single points and forces by B3LYP-D4 in C-PCM water in PySCF, 3 runs (19 to 22 atoms): 282 to 367 s each on 8 vCPUs (AMD EPYC, Intel Xeon).", "relaxation of the likeliest forms by B3LYP-D4 in C-PCM water, in PySCF, 6 runs (16 to 22 atoms): 80 to 1,733 s each on 8 vCPUs (AMD EPYC, Intel Xeon).", "a search by a learned potential (OrbMol-v2, with a cheap continuum and a closed-shell stand-in for the centre), with single points and forces by B3LYP-D4 in C-PCM water in PySCF (19 atoms): 340 s on 8 vCPUs (Intel Xeon).", "a search by a learned potential (OrbMol-v2, with a cheap continuum), with single points by B3LYP-D4 in C-PCM water in PySCF, 2 runs (3 to 22 atoms): 18 to 297 s each on 8 vCPUs (AMD EPYC).", "relaxation of the likeliest forms by B3LYP-D4 in C-PCM water, in PySCF (3 atoms): 17 s on 4 vCPUs (AMD EPYC).", "vibrations by B3LYP-D4 in C-PCM water, in PySCF, 2 runs (2 to 3 atoms): 5 to 7 s each on 4 vCPUs (AMD EPYC).", "def2-TZVPD single points in PySCF, in four functionals in SMD water, and in ωB97M-V also in C-PCM and a vacuum, 10 runs (2 to 19 atoms): 5 to 989 s each on 4 vCPUs (AMD EPYC, Intel Xeon).", "vibrations by B3LYP-D4 in C-PCM water, in PySCF, 5 runs (16 to 19 atoms): 194 to 482 s each on 16 vCPUs (AMD EPYC, Intel Xeon).", "a search of outer waters by a learned potential (OrbMol-v2, with a cheap continuum), 2 runs (55 atoms): 570 to 1,284 s each on 32 vCPUs (AMD EPYC, Intel Xeon).", "relaxation with outer waters by B3LYP-D4 in C-PCM water, in PySCF, 2 runs (55 atoms): 920 to 2,407 s each on 16 vCPUs (AMD EPYC).", "vibrations with outer waters by B3LYP-D4 in C-PCM water, in PySCF, 6 runs (55 atoms): 1,708 to 2,603 s each on 32 vCPUs (AMD EPYC, Intel Xeon).", "def2-TZVPD single points in PySCF, in three functionals in SMD water, 2 runs (55 atoms): 1,370 to 2,460 s each on 16 vCPUs (AMD EPYC).", "relaxation by B3LYP-D4 in C-PCM water, in PySCF (2 atoms): 17 s on 4 vCPUs (AMD EPYC)."]}